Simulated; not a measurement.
{"formula": "K2Co2F7", "space_group": "Ama2", "property": "magnetic ground state among collinear orders", "method": {"name": "r²SCAN+U (U = 2.3 eV on Co)", "program": "dft", "known_error": "On oxides and halides with a U in our tests, it told rightly whether a magnet has a net moment or is an antiferromagnet in 158 of 184, missed measured ordered moments by 0.3 μB on average, and gave an order to 10 of 11 that really have none. Its competing phases and elements may have used any of our builds. Put on one zero, their energies agreed within 0.13 meV per atom in nine of ten, but about one magnetic run in fifty ended in another state."}, "notes": ["The moments are spins alone, and a site's is that within a sphere whose radius is about 0.4 of its atom's shortest bond.", "A label such as Co1 counts that element's sites, in the structure's order.", "In our tests on five chlorides and bromides, the gap in r²SCAN with a U was up to 1.5 eV too narrow. We have tested no fluoride, whose gap may be several eV too narrow.", "With a U, an order of the d orbitals can distort a crystal far more than it really does."], "caution": "Some of these results are doubtful; see the notes after them.", "values": {"magnetic_order": "antiferromagnetic", "kind_of_order_is_decided_in_this_method": true, "net_moment_μB_per_formula_unit": 0.0, "site_moments_μB": {"Co1": [3.08, -3.08], "Co2": [2.61, -2.61], "F4": [0.06, -0.06], "F5": [0.15, -0.15]}, "list_of_orders": [{"order": "the ground state's order (spins opposed in all of the Co1–Co2 pairs at 4.00 Å, all of the Co1–Co1 pairs at 4.04 Å, all of the Co2–Co2 pairs at 4.04 Å, all at 4.13 Å and none of the Co1–Co2 pairs at 5.67 Å)", "energy_meV_per_magnetic_atom": -74}, {"order": "spins opposed in all of the Co1–Co2 pairs at 4.00 Å, all of the Co1–Co1 pairs at 4.04 Å, all of the Co2–Co2 pairs at 4.04 Å, none at 4.13 Å and 1/3 of the Co1–Co2 pairs at 5.67 Å", "energy_meV_per_magnetic_atom": -67}, {"order": "spins opposed in half of the Co1–Co2 pairs at 4.00 Å, all of the Co1–Co1 pairs at 4.04 Å, all of the Co2–Co2 pairs at 4.04 Å, half at 4.13 Å and 2/3 of the Co1–Co2 pairs at 5.67 Å", "energy_meV_per_magnetic_atom": -56}, {"order": "parallel spins", "energy_meV_per_magnetic_atom": 0}]}, "structure": {"cell": {"a": 5.822, "b": 26.449, "c": 4.026}, "sites": [["K", "4b", 0.25, 0.0511, 0], ["K", "4b", 0.25, 0.2978, 0.4984], ["Co", "4b", 0.25, 0.1583, 0.4979], ["Co", "4b", 0.25, 0.4448, 0.0038], ["F", "4a", 0, 0, 0.505], ["F", "4b", 0.25, 0.1558, 0.9979], ["F", "4b", 0.25, 0.4465, 0.5028], ["F", "8c", 0.0181, 0.1058, 0.4974], ["F", "8c", 0.0202, 0.206, 0.4982]], "relaxed_in": "r²SCAN+U (U = 2.3 eV on Co)", "starting_structure": "a calculated one from the Alexandria database"}, "ground_state": {"method": "r²SCAN+U", "program": "dft", "energy_above_hull_meV_per_atom": 18}, "notes_on_the_results": {"notes": ["By their coarse meshes of k-points, the list's energies can be several meV off.", "The crystal's structure is within 0.1 Å of space group Cmcm.", "The crystal's relaxation began in space group Cmcm with 22 atoms in the primitive cell, and didn't keep that symmetry.", "Spins are opposed in all of the Co1–Co2 pairs at 3.99 Å and in all of the Co1–Co1 pairs at 4.03 Å. The pairs that F bridges at over 140° are Co–F–Co at 3.99 to 4.12 Å (175 to 180°), all opposed.", "This is the lowest state found from 19 collinear starts. The list's distances and energies, per Co, are from rougher runs with fewer k-points, on the structure relaxed from parallel spins. With the two compared states relaxed and with the full k-points, this state lies 75 meV per Co below parallel spins. The list leaves out further states, from −55 up.", "The electrons with a U may settle in several states, and this is the lowest that a search found in this cell. The orbitals with a U have less symmetry than the starting structure, and the atoms were free to follow."]}}